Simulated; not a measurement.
{"material": "amorphous Ge₂₄Se₄₀Te₃₆", "family": "selector and phase-change alloys", "design": {"base": "Ge", "second": "Te", "second_percent": 36, "third": "Se", "third_percent": 40, "fourth": null, "fourth_percent": 0}, "nominal_atomic_percent": {"Ge": 24.0, "Se": 40.0, "Te": 36.0}, "method": "One cell of this glass, which learned potentials quenched from the melt and DFT then relaxed. One cell's values scatter about the glass's. The melts were cooled under a load, which was chosen to bring six trial glasses near their measured densities. So fast a quench leaves more disorder than a real glass has, and the composition may really crystallise or unmix. VASP then calculated the cells in r²SCAN+rVV10 at one k-point, without spin. A cell counts as relaxed if no force is over 0.15 eV/Å. A learned potential proposes how the ions follow a strain or a field, and directions in which it slides are pinned. That can leave one cell's modulus a fifth too high. The moduli are Voigt's averages, an upper bound. Neighbours are counted within 0.4 Å of the sum of their covalent radii but not across four-membered rings, and their means are over the atoms. The mean bond length averages each kind of bond's median. The formation energy is from the elements' crystals and molecules, whose runs had their own cutoff and k-meshes, with no correction. The electrons' responses are plain r²SCAN's. The spectrum is of independent electrons on a finer mesh, with the empty bands raised by HSE06's shift. Tauc's line is fitted where α is 100,000 to 400,000 per cm. The index is at 1550 nm, from that spectrum alone. The index leaves out the defects' absorption, below the Tauc gap or under 0.25 eV in r²SCAN. A nearly gapless cell's index can be a fifth from the others'.", "check_against_measurements": {"summary": "Against measurements on chalcogenide films and glasses, this method's mean error, and its root-mean-square error in a change, were: density 3% low and 4% (32 cases, and 1 with no value); Young's modulus 14% low and 20% (32 cases); index 7% high and 11% (18 cases); dielectric constant κ 4% high and 24% (8 cases, and 2 with no value); Tauc gap 22% low and 29% (27 cases). Over amorphous materials of all sorts, they were 1% high and 2% for 50 bond lengths, and 1% high and 13% for 53 coordination numbers. Between like materials the Tauc gap did no better than predicting no change. There were too few cases to judge dielectric constant κ. No formation energy or thermal conductivity was compared.", "properties": {"density": {"bar": "met", "least_change_taken_as_resolved": "10%"}, "Young's modulus": {"bar": "missed, with an error in a change of 20%, against a bar of 13% and 44% for predicting no change", "least_change_taken_as_resolved": "22%"}, "refractive index": {"bar": "missed, with an error in a change of 11%, against a bar of 3.5% and 22% for predicting no change", "least_change_taken_as_resolved": "13%"}, "mean bond length": {"bar": "missed, with an error in a change of 2.7% among films, against a bar of 2% and 22% for predicting no change", "least_change_taken_as_resolved": "4%"}, "mean coordination number": {"bar": "missed, with an error in a change of 13% (15% among films), against a bar of 10% and 69% for predicting no change", "least_change_taken_as_resolved": "17%"}}, "failed": {"Tauc gap, between like materials": "an error in a change of 29%, against a bar of 9% and 24% for predicting no change"}}, "atoms_in_the_cell": {"Ge": 24, "Se": 40, "Te": 36}, "density_g_per_cm3": 4.803, "youngs_modulus_gpa": 15.956, "mean_coordination": 2.54, "mean_bond_length_angstrom": 2.511, "formation_energy_ev_per_atom": -0.072, "refractive_index": 3.179, "tauc_gap_ev": 1.023, "bulk_modulus_gpa": 13.655, "shear_modulus_gpa": 6.112, "hse06_gap_between_levels_at_gamma_ev": 1.149, "failures": ["It gave no response to a field. The electrons didn't reach self-consistency."], "structure_from_the_learned_potential": {"cubic_cell_side_angstrom": 14.821, "positions_angstrom": {"Ge": [[6.712, 8.827, 7.464], [0.659, 10.515, 14.326], [8.857, 0.276, 5.408], [11.824, 10.33, 14.659], [14.593, 13.16, 8.286], [5.048, 10.93, 4.582], [0.41, 2.066, 7.105], [14.009, 5.13, 8.773], [5.915, 5.167, 6.998], [6.576, 3.873, 3.991], [1.829, 11.968, 6.258], [7.486, 0.655, 12.458], [8.336, 5.831, 13.198], [9.115, 7.733, 10.07], [8.702, 8.787, 0.524], [5.785, 13.987, 0.465], [14.17, 12.88, 0.796], [5.491, 7.38, 4.316], [14.162, 9.416, 7.754], [6.331, 11.199, 1.186], [12.86, 6.458, 5.579], [11.018, 5.428, 10.676], [3.181, 0.236, 8.656], [6.618, 1.673, 7.761]], "Se": [[9.236, 6.493, 0.47], [1.208, 4.065, 8.223], [6.353, 8.996, 0.386], [2.521, 1.097, 6.573], [13.61, 11.221, 9.281], [9.753, 10.006, 13.565], [12.965, 4.043, 10.608], [5.517, 14.559, 8.763], [2.994, 1.181, 10.8], [12.247, 4.888, 7.234], [7.619, 7.72, 11.93], [11.873, 12.672, 0.214], [5.037, 3.38, 8.255], [8.546, 9.635, 8.752], [11.395, 6.077, 3.691], [7.791, 12.729, 0.135], [9.881, 0.117, 3.226], [4.155, 5.838, 5.542], [7.484, 8.232, 5.335], [1.465, 9.626, 6.603], [1.87, 2.778, 13.807], [3.994, 9.054, 3.579], [7.074, 2.645, 11.246], [5.953, 6.902, 8.71], [13.576, 9.461, 13.309], [0.319, 10.937, 1.811], [5.675, 0.331, 2.492], [11.933, 9.09, 1.851], [5.309, 0.445, 13.381], [2.211, 12.776, 8.695], [7.931, 4.713, 5.983], [0.379, 6.263, 5.268], [6.617, 1.1, 5.426], [4.239, 12.152, 0.688], [7.029, 11.564, 3.449], [10.218, 4.46, 12.666], [6.563, 6.147, 2.609], [9.173, 5.554, 9.134], [0.723, 12.813, 13.636], [14.57, 13.078, 5.916]], "Te": [[12.118, 8.893, 6.201], [9.64, 9.767, 2.721], [8.627, 12.833, 6.656], [8.987, 1.977, 8.885], [3.326, 12.867, 4.35], [4.494, 5.714, 0.776], [4.23, 10.245, 12.268], [0.013, 7.515, 9.661], [0.717, 6.583, 1.264], [11.391, 12.794, 3.693], [6.247, 4.154, 13.404], [5.148, 10.859, 7.173], [10.488, 1.896, 6.552], [11.208, 3.522, 3.445], [2.359, 5.324, 13.264], [8.62, 3.016, 2.41], [14.158, 14.749, 2.594], [2.951, 9.769, 9.94], [7.938, 13.454, 10.814], [12.973, 3.251, 1.064], [2.894, 7.023, 9.167], [4.431, 5.569, 11.474], [13.798, 0.703, 8.961], [14.304, 2.459, 4.747], [9.469, 1.007, 14.145], [11.352, 12.602, 6.455], [2.644, 8.855, 14.059], [2.312, 2.762, 3.242], [11.594, 7.971, 10.82], [0.669, 1.799, 11.802], [13.114, 5.78, 0.129], [4.763, 2.716, 1.618], [1.867, 0.617, 1.593], [0.264, 8.106, 3.495], [10.621, 13.156, 11.309], [11.165, 0.933, 11.991]]}}, "structure_relaxed_by_dft": {"cubic_cell_side_angstrom": 14.862, "positions_angstrom": {"Ge": [[6.821, 8.794, 7.458], [0.693, 10.691, 14.288], [8.917, 0.169, 5.519], [11.898, 10.493, 14.7], [14.665, 13.138, 8.282], [5.116, 10.923, 4.612], [0.41, 1.997, 6.993], [14.018, 5.017, 8.868], [5.941, 5.193, 6.98], [6.563, 3.817, 3.988], [1.904, 11.943, 6.296], [7.34, 0.611, 12.507], [8.421, 5.808, 13.279], [9.149, 7.638, 10.111], [8.797, 8.857, 0.514], [5.8, 14.013, 0.402], [14.279, 13.059, 0.808], [5.558, 7.376, 4.296], [14.124, 9.256, 7.873], [6.345, 11.216, 1.232], [12.828, 6.792, 5.593], [10.944, 5.211, 10.692], [3.149, 0.244, 8.587], [6.585, 1.689, 7.725]], "Se": [[9.316, 6.528, 0.482], [1.147, 3.97, 8.171], [6.42, 9.018, 0.392], [2.559, 1.094, 6.467], [13.684, 11.291, 9.305], [9.852, 10.05, 13.572], [12.697, 3.646, 10.348], [5.493, 14.658, 8.816], [3.019, 1.258, 10.707], [12.232, 5.263, 7.33], [7.68, 7.689, 12.009], [11.954, 12.835, 0.242], [5.016, 3.422, 8.232], [8.65, 9.565, 8.796], [11.252, 6.28, 3.797], [7.783, 12.714, 0.107], [10.076, 14.846, 3.401], [4.164, 5.92, 5.562], [7.567, 8.207, 5.307], [1.482, 9.676, 6.672], [1.949, 2.867, 13.717], [4.082, 9.074, 3.554], [7.0, 2.649, 11.337], [6.006, 6.915, 8.674], [13.632, 9.651, 13.294], [0.384, 11.065, 1.751], [6.152, 0.652, 2.179], [12.043, 9.306, 1.877], [5.123, 0.255, 13.313], [2.234, 12.81, 8.739], [7.944, 4.649, 5.951], [0.264, 6.328, 5.193], [6.658, 1.009, 5.424], [4.236, 12.249, 0.901], [7.088, 11.604, 3.481], [10.212, 4.32, 12.751], [6.579, 6.129, 2.571], [9.036, 5.42, 9.257], [0.765, 12.989, 13.634], [14.726, 13.114, 5.909]], "Te": [[12.191, 9.296, 5.908], [9.702, 9.959, 2.68], [8.72, 12.789, 6.822], [8.953, 1.946, 8.906], [3.383, 12.837, 4.385], [4.497, 5.834, 0.732], [4.323, 10.031, 12.143], [0.121, 6.886, 10.418], [0.63, 6.575, 1.25], [11.484, 12.698, 3.893], [6.285, 4.165, 13.462], [5.306, 10.867, 7.193], [10.493, 1.89, 6.627], [11.15, 3.734, 3.595], [2.437, 5.423, 13.313], [8.688, 2.961, 2.464], [14.233, 0.072, 2.659], [2.866, 9.67, 9.884], [7.88, 13.507, 10.828], [12.87, 3.388, 1.223], [2.683, 6.876, 9.349], [4.437, 5.64, 11.458], [13.926, 0.669, 8.907], [14.363, 2.584, 4.661], [9.277, 0.911, 14.245], [11.446, 12.646, 6.663], [2.658, 8.967, 14.055], [2.379, 2.817, 3.285], [11.613, 7.712, 10.956], [0.713, 1.954, 11.675], [12.978, 5.911, 0.259], [4.687, 2.791, 1.489], [1.865, 0.752, 1.554], [0.391, 8.18, 3.441], [10.581, 13.178, 11.32], [11.001, 0.891, 12.105]]}}, "run_times": ["melt and quench on a learned NEP in LAMMPS, and an anneal on PET-MAD-S 1.6, 6 runs (100 atoms): 636 to 669 s each on 4 vCPUs (Intel Xeon).", "r²SCAN+rVV10 relaxation in VASP, 6 runs (100 atoms): 751 to 2,996 s each on 16 vCPUs (AMD EPYC).", "r²SCAN response to a field in VASP, with no result: 7,759 s on 16 vCPUs (AMD EPYC).", "r²SCAN+rVV10 elastic constants in VASP, 6 runs (100 atoms): 822 to 1,552 s each on 16 vCPUs (AMD EPYC, Intel Xeon).", "HSE06 levels in VASP, 4 runs (100 atoms): 245 to 298 s each on 16 vCPUs (AMD EPYC).", "r²SCAN optical spectrum in VASP, 4 runs (100 atoms): 511 to 913 s each on 16 vCPUs (AMD EPYC, Intel Xeon).", "r²SCAN response to a field in VASP, 3 runs (100 atoms): 1,393 to 4,172 s each on 16 vCPUs (AMD EPYC, Intel Xeon).", "r²SCAN+rVV10 force constants in VASP, 3 runs (100 atoms): 620 to 1,204 s each on 16 vCPUs (AMD EPYC, Intel Xeon)."]}